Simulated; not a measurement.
{"formula": "As2Se2S", "space_group": "R-3m", "property": "Seebeck coefficient against doping and temperature", "of": {"carriers": "electrons"}, "method": {"name": "Boltzmann equation at a constant relaxation time, on r²SCAN's bands with spin–orbit coupling and without rVV10", "program": "The DFT code and BoltzTraP2 26.3.1", "known_error": "In our tests on 18 doped crystals with gaps under 1 eV in r²SCAN, it missed 76 measured coefficients by 24 μV/K in the median, and nine in ten by under 100. Our checks add no k-points between the lines that a note describes, so a value can occasionally be off by several times what they show, above all where many bands cross near an edge, as in a supercell."}, "notes": ["The undoped values hang on the gap, and the coefficient above all on the assumption that electrons and holes have the same relaxation time. At 300 K they hold only for a perfect crystal, since a real one's defects can outnumber so few carriers.", "Each mass is that of one parabolic band with as many electrons and the same conductivity or Seebeck coefficient. Those are of the electrons alone, and count the undoped crystal's own among them.", "The values without an axis are for grains of all orientations side by side.", "While one sign of carrier conducts, the coefficient depends on how the relaxation time changes with energy, and not on its length. The second set of values has scattering in proportion to the density of states, which in doped crystals missed measurements by more, nearly always falling short, and sometimes had the wrong sign.", "Doping only moves the Fermi level in the static crystal's bands, which is crude at 10²¹ per cm³. Phonon drag and polarons are left out, and whether the crystal can be so doped or so heated isn't calculated."], "caution": "Some of these results are doubtful; see the notes after them.", "values": {"net_doping_per_cm3": [1e+18, 1e+19, 1e+20, 1e+21], "seebeck_coefficient_microvolt_per_K": {"300 K": [-316, -168, -96, -35], "600 K": [-479, -314, -169, -77], "900 K": [-150, -362, -234, -115]}, "seebeck_coefficient_with_scattering_by_density_of_states_microvolt_per_K": {"300 K": [-226, -61, -19, -15], "600 K": [-346, -163, -47, -22], "900 K": [-292, -239, -95, -32]}, "seebeck_coefficient_by_axis_microvolt_per_K": {"a": {"300 K": [-317, -169, -96, -34], "600 K": [-483, -314, -168, -74], "900 K": [-198, -368, -232, -110]}, "c": {"300 K": [-305, -161, -95, -46], "600 K": [-439, -311, -173, -102], "900 K": [129, -308, -253, -151]}}, "conductivity_over_relaxation_time_1e18_per_ohm_m_s": {"300 K": [0.14, 1.2, 9.5, 64], "600 K": [0.11, 0.98, 8.3, 62], "900 K": [0.36, 0.89, 7.5, 60]}, "conductivity_over_relaxation_time_by_axis_1e18_per_ohm_m_s": {"a": {"300 K": [0.19, 1.7, 13, 87], "600 K": [0.14, 1.3, 11, 83], "900 K": [0.46, 1.2, 10, 79]}, "c": {"300 K": [0.041, 0.34, 2.5, 19], "600 K": [0.029, 0.27, 2.2, 20], "900 K": [0.16, 0.26, 2.1, 20]}}, "undoped_seebeck_coefficient_microvolt_per_K": {"300 K": -320, "600 K": -101, "900 K": -62}, "undoped_seebeck_coefficient_with_scattering_by_density_of_states_microvolt_per_K": {"300 K": -873, "600 K": -437, "900 K": -285}, "undoped_seebeck_coefficient_by_axis_microvolt_per_K": {"a": {"300 K": -469, "600 K": -184, "900 K": -116}, "c": {"300 K": 389, "600 K": 313, "900 K": 221}}, "undoped_conductivity_over_relaxation_time_1e18_per_ohm_m_s": {"300 K": 2.3e-05, "600 K": 0.023, "900 K": 0.34}, "undoped_conductivity_over_relaxation_time_by_axis_1e18_per_ohm_m_s": {"a": {"300 K": 2.8e-05, "600 K": 0.029, "900 K": 0.43}, "c": {"300 K": 1.2e-05, "600 K": 0.012, "900 K": 0.17}}, "undoped_carriers_of_each_sign_per_cm3": {"300 K": 110000000000000.0, "600 K": 1.4e+17, "900 K": 2.5e+18}, "fermi_level_above_the_conduction_band_bottom_eV": {"300 K": [-0.02, 0.06, 0.18, 0.43], "600 K": [-0.13, -0.01, 0.14, 0.41], "900 K": [-0.2, -0.1, 0.09, 0.39]}, "conductivity_mass_in_electron_masses": {"300 K": [0.2, 0.23, 0.3, 0.44], "600 K": [0.28, 0.29, 0.34, 0.45], "900 K": [0.34, 0.35, 0.38, 0.47]}, "seebeck_mass_in_electron_masses": {"300 K": [0.25, 0.34, 0.74, 1.2], "600 K": [0.52, 0.57, 0.78, 1.3], "900 K": [0.77, 0.79, 0.92, 1.4]}, "highest_power_factor_over_relaxation_time_1e10_W_per_m_K2_s": {"300 K": 12, "600 K": 37, "900 K": 79}, "doping_at_that_power_factor_per_cm3": {"300 K": 7e+20, "600 K": 1e+21, "900 K": 1e+21}, "seebeck_coefficient_at_that_power_factor_microvolt_per_K": {"300 K": -53, "600 K": -77, "900 K": -115}, "with_a_coefficient_of_at_least_100_microvolt_per_K": {"highest_power_factor_over_relaxation_time_1e10_W_per_m_K2_s": {"300 K": 8.9, "600 K": 32}, "doping_at_that_power_factor_per_cm3": {"300 K": 9e+19, "600 K": 5e+20}, "seebeck_coefficient_at_that_power_factor_microvolt_per_K": {"300 K": -104, "600 K": -100}}, "gap_of_these_bands_eV": 0.56}, "structure": {"cell": {"a": 3.718, "c": 27.74}, "sites": [["As", "6c", 0, 0, 0.3924], ["Se", "6c", 0, 0, 0.2212], ["S", "3a", 0, 0, 0]], "relaxed_in": "r²SCAN+rVV10", "starting_structure": "a calculated one from the Alexandria database"}, "ground_state": {"method": "r²SCAN+rVV10", "program": "dft", "energy_above_hull_meV_per_atom": 46, "magnetic_order": "none"}, "notes_on_the_results": {"notes": ["The undoped crystal's own electrons and holes change the coefficient by 10 μV/K or more up to 10¹⁸ per cm³ at 600 K and up to 10¹⁹ at 900 K, and the second set's often at heavier doping and lower temperature too. Those values hang on the gap, and on giving electrons and holes the same relaxation time. r²SCAN usually makes a gap too narrow. HSE06 gives these bands a gap of 0.80 eV.", "The bands have a gap of 0.56 eV, against a gap of 0.63 eV without spin–orbit coupling.", "Within 0.3 eV of their bottom, the conduction bands have minima at Γ (one valley).", "The sums count the calculated bands' states within 1.2 eV of the band edges, with BoltzTraP2's limit on the Fermi function's argument (fd._FD_XMAX) set to 60. For the second set, our script finds the mean squared velocity at each energy in bins of 0.005 meV, on up to eight randomly shifted k-meshes.", "BoltzTraP2 interpolated the bands from 904 k-points that symmetry leaves distinct, and misses further points near the edges by about 1 meV. The crystal's lattice planes lie up to 9.2 Å apart, so each k-point near a band edge was put on a line of 12 across the zone, at right angles to those planes. As a check, the sums were repeated with lines of half as many, and with a Fourier series that is smoother from one line to the next, each time with other random shifts. That changes the given tables of Seebeck coefficients and conductivities by 1% or less, with a coefficient's size taken as at least 86 μV/K and at most 500.", "The highest power factor is sought among the dopings of 10¹⁷ to 10²¹ per cm³ that give the coefficient the carriers' own sign, and leave the Fermi level within 0.5 eV of the gap. At 600 and 900 K it is still rising at one of those limits. At 300 and 600 K its coefficient is under 100 μV/K in size, so the carriers' own conduction of heat would leave a poor thermoelectric.", "The remaining notes are on the crystal's structure and ground state.", "Another structure of this formula, one from our own calculations in space group P1, lies 44 meV per atom below the crystal.", "At its size, the gap in r²SCAN+rVV10 is typically 20 to 40% too narrow, by our tests, and can be under half the real one."]}, "run_times": {"this_property": ["r²SCAN single point, 2 runs (5 atoms): 4 s (100 k-points) and 10 s (432 k-points) on 4 vCPUs.", "r²SCAN single point with band energies, 3 runs (5 atoms, 338 k-points): from 8 s (bands at 24 k-points) to 20 s (bands at 126 k-points) on 4 vCPUs (AMD EPYC), summing to 37 s.", "r²SCAN+SOC single point with band energies, 3 runs (5 atoms, 200 k-points): from 8 s (bands at 49 k-points) to 14 s (bands at 154 k-points) on 16 vCPUs (AMD EPYC), summing to 33 s.", "r²SCAN+SOC single point with band energies (5 atoms, 200 k-points, bands at 3 k-points): 17 s on 4 vCPUs (AMD EPYC).", "r²SCAN+SOC single point with band energies, 3 runs (5 atoms, 200 k-points): from 35 s (bands at 184 k-points) to 1.7 min (bands at 185 k-points) on 4 vCPUs (Intel Xeon), summing to 3.1 min.", "BoltzTraP2, band interpolation and Boltzmann transport, 3 runs (5 atoms, 5 bands): from 30 s to 59 s (both of those: 904 irreducible k-points) on 4 vCPUs (AMD EPYC), summing to 2.4 min.", "BoltzTraP2, band interpolation and search for valleys (5 atoms, 5 bands, 357 irreducible k-points): 18 s on 4 vCPUs (Intel Xeon).", "Together these used 36 vCPU-minutes."]}}